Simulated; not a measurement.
{"series": "Fluorite oxides with 2 Ti on cation sites, in a cell of 32 formula units, as a (001) film at 0% strain", "what_changes": "the host", "about": "These values are gathered from the members' own records, and the series may have further members that aren't given here. A pair of members is compared in the methods that have both. The methods disagree on it if two put it in opposite orders, each by more than any stated margin, and it's otherwise too close to tell if one is within that margin. Signs are counted likewise. A percentage is null where the mean size is within the margin. Agreement between methods doesn't show that they're right.", "quantities": [{"quantity": "the monoclinic (P2₁/c) phase's energy over that of the polar phase in the film's named orientation, in meV per formula unit", "methods_and_checks": ["DFT, from structures that the learned potential PET-MAD proposed. Each semilocal functional has its own relaxations, and any other method is a single point on those of r²SCAN+rVV10. A film is a bulk cell, strained from its own composition's stress-free polar phase. This phase takes its lowest orientation on that plane in r²SCAN+rVV10, while the polar one that it's set against isn't turned. The other methods mostly keep that orientation, which needn't be their lowest. The nearest checks against measurements follow, for r²SCAN+rVV10. The tetragonal phase's energy over the monoclinic's at 0 K, against the heats of that change in hot HfO2 and ZrO2: 28% too high on 2 values (mark 30%); the change is 98% off. This missed our marks. Whether the dopants with which one lab found a high remanent polarisation (Y, La, Sr, Ba, Nd, Sm and Er) favour polar over monoclinic HfO2, at 6.25%, more than those with a low one (Al, Ga, In, Mg, Co and Ni): 42 of 42 pairs go the right way. This met our marks. The order within either group wasn't tested. Which way HfO2's phases move with more Y, Sr, Ba, Mg or Ce, against experiment: 5 of 6 go the right way. This met our marks. The wrong one is Mg's."], "members": [{"member": "Hf0.5Zr0.5O2", "r²SCAN+rVV10": -36.7, "r²SCAN": -48.7, "PBEsol": -53.6, "LDA": -43.4, "HSE06": -57.2}, {"member": "HfO2", "r²SCAN+rVV10": -42.0, "r²SCAN": -55.3, "PBEsol": -57.9, "LDA": -48.7, "HSE06": -60.9}, {"member": "ZrO2", "r²SCAN+rVV10": -31.9, "r²SCAN": -42.8, "PBEsol": -49.7, "LDA": -38.8, "HSE06": -52.4}], "agreement": {"margin": 2.0, "all methods": {"on_each_member's_sign": {"agree": 3, "disagree": 0}, "on_each_pair's_order": {"agree": 3, "disagree": 0}}, "r²SCAN against r²SCAN+rVV10": {"on_each_member's_sign": {"agree": 3, "disagree": 0}, "on_each_pair's_order": {"agree": 3, "disagree": 0}, "mean_difference": -12.1, "mean_absolute_difference_as_percent_of_the_mean_size": 32.7, "mean_absolute_difference_in_changes_between_members_as_percent_of_their_mean_size": 23.8}, "PBEsol against r²SCAN+rVV10": {"on_each_member's_sign": {"agree": 3, "disagree": 0}, "on_each_pair's_order": {"agree": 3, "disagree": 0}, "mean_difference": -16.9, "mean_absolute_difference_as_percent_of_the_mean_size": 45.8, "mean_absolute_difference_in_changes_between_members_as_percent_of_their_mean_size": 18.8}, "LDA against r²SCAN+rVV10": {"on_each_member's_sign": {"agree": 3, "disagree": 0}, "on_each_pair's_order": {"agree": 3, "disagree": 0}, "mean_difference": -6.77, "mean_absolute_difference_as_percent_of_the_mean_size": 18.4, "mean_absolute_difference_in_changes_between_members_as_percent_of_their_mean_size": 2.0}, "HSE06 against r²SCAN+rVV10": {"on_each_member's_sign": {"agree": 3, "disagree": 0}, "on_each_pair's_order": {"agree": 3, "disagree": 0}, "mean_difference": -20.0, "mean_absolute_difference_as_percent_of_the_mean_size": 54.2, "mean_absolute_difference_in_changes_between_members_as_percent_of_their_mean_size": 15.8}}}, {"quantity": "the tetragonal (P4₂/nmc) phase's energy over that of the polar phase in the film's named orientation, in meV per formula unit", "methods_and_checks": ["DFT, from structures that the learned potential PET-MAD proposed. Each semilocal functional has its own relaxations, and any other method is a single point on those of r²SCAN+rVV10. A film is a bulk cell, strained from its own composition's stress-free polar phase. This phase takes its lowest orientation on that plane in r²SCAN+rVV10, while the polar one that it's set against isn't turned. The other methods mostly keep that orientation, which needn't be their lowest. The nearest checks against measurements follow, for r²SCAN+rVV10. The tetragonal phase's energy over the monoclinic's at 0 K, against the heats of that change in hot HfO2 and ZrO2: 28% too high on 2 values (mark 30%); the change is 98% off. This missed our marks. Whether the dopants with which one lab found a high remanent polarisation (Y, La, Sr, Ba, Nd, Sm and Er) favour polar over monoclinic HfO2, at 6.25%, more than those with a low one (Al, Ga, In, Mg, Co and Ni): 42 of 42 pairs go the right way. This met our marks. The order within either group wasn't tested. Which way HfO2's phases move with more Y, Sr, Ba, Mg or Ce, against experiment: 5 of 6 go the right way. This met our marks. The wrong one is Mg's."], "members": [{"member": "Hf0.5Zr0.5O2", "r²SCAN+rVV10": 41.5, "r²SCAN": 38.5, "PBEsol": 40.1, "LDA": 38.7, "HSE06": 36.1}, {"member": "HfO2", "note": "Its own record lists a doubt. The cell that is listed as tetragonal is so only on average. It has distorted with the cell's own period, and only 40% of the Hf and Zr that could have eight bonds keep them. An undistorted tetragonal phase would lie higher.", "r²SCAN+rVV10": 58.9, "r²SCAN": 53.5, "PBEsol": 53.2, "LDA": 56.7, "HSE06": 48.4}, {"member": "ZrO2", "r²SCAN+rVV10": 20.4, "r²SCAN": 20.7, "PBEsol": 21.8, "LDA": 16.3, "HSE06": 19.6}], "agreement": {"margin": 2.0, "all methods": {"on_each_member's_sign": {"agree": 3, "disagree": 0}, "on_each_pair's_order": {"agree": 3, "disagree": 0}}, "r²SCAN against r²SCAN+rVV10": {"on_each_member's_sign": {"agree": 3, "disagree": 0}, "on_each_pair's_order": {"agree": 3, "disagree": 0}, "mean_difference": -2.7, "mean_absolute_difference_as_percent_of_the_mean_size": 7.2, "mean_absolute_difference_in_changes_between_members_as_percent_of_their_mean_size": 14.8}, "PBEsol against r²SCAN+rVV10": {"on_each_member's_sign": {"agree": 3, "disagree": 0}, "on_each_pair's_order": {"agree": 3, "disagree": 0}, "mean_difference": -1.9, "mean_absolute_difference_as_percent_of_the_mean_size": 7.0, "mean_absolute_difference_in_changes_between_members_as_percent_of_their_mean_size": 18.4}, "LDA against r²SCAN+rVV10": {"on_each_member's_sign": {"agree": 3, "disagree": 0}, "on_each_pair's_order": {"agree": 3, "disagree": 0}, "mean_difference": -3.03, "mean_absolute_difference_as_percent_of_the_mean_size": 7.5, "mean_absolute_difference_in_changes_between_members_as_percent_of_their_mean_size": 4.9}, "HSE06 against r²SCAN+rVV10": {"on_each_member's_sign": {"agree": 3, "disagree": 0}, "on_each_pair's_order": {"agree": 3, "disagree": 0}, "mean_difference": -5.57, "mean_absolute_difference_as_percent_of_the_mean_size": 13.8, "mean_absolute_difference_in_changes_between_members_as_percent_of_their_mean_size": 25.2}}}, {"quantity": "the best-oriented polar phase's energy over that of the polar phase in the film's named orientation, in meV per formula unit", "methods_and_checks": ["DFT, from structures that the learned potential PET-MAD proposed. Each semilocal functional has its own relaxations, and any other method is a single point on those of r²SCAN+rVV10. A film is a bulk cell, strained from its own composition's stress-free polar phase. This phase takes its lowest orientation on that plane in r²SCAN+rVV10, while the polar one that it's set against isn't turned. The other methods mostly keep that orientation, which needn't be their lowest. The nearest checks against measurements follow, for r²SCAN+rVV10. The tetragonal phase's energy over the monoclinic's at 0 K, against the heats of that change in hot HfO2 and ZrO2: 28% too high on 2 values (mark 30%); the change is 98% off. This missed our marks. Whether the dopants with which one lab found a high remanent polarisation (Y, La, Sr, Ba, Nd, Sm and Er) favour polar over monoclinic HfO2, at 6.25%, more than those with a low one (Al, Ga, In, Mg, Co and Ni): 42 of 42 pairs go the right way. This met our marks. The order within either group wasn't tested. Which way HfO2's phases move with more Y, Sr, Ba, Mg or Ce, against experiment: 5 of 6 go the right way. This met our marks. The wrong one is Mg's."], "members": [{"member": "Hf0.5Zr0.5O2", "r²SCAN+rVV10": 0.0, "r²SCAN": 0.0, "PBEsol": 0.0, "LDA": 0.0, "HSE06": 0.0}, {"member": "HfO2", "r²SCAN+rVV10": 0.0, "r²SCAN": 0.0, "PBEsol": 0.0, "LDA": 0.0, "HSE06": 0.0}, {"member": "ZrO2", "r²SCAN+rVV10": 0.0, "r²SCAN": 0.0, "PBEsol": 0.0, "LDA": 0.0, "HSE06": 0.0}], "agreement": {"margin": 2.0, "all methods": {"on_each_member's_sign": {"agree": 0, "disagree": 0, "too_close_to_tell": 3}, "on_each_pair's_order": {"agree": 0, "disagree": 0, "too_close_to_tell": 3}}, "r²SCAN against r²SCAN+rVV10": {"on_each_member's_sign": {"agree": 0, "disagree": 0, "too_close_to_tell": 3}, "on_each_pair's_order": {"agree": 0, "disagree": 0, "too_close_to_tell": 3}, "mean_difference": 0.0, "mean_absolute_difference_as_percent_of_the_mean_size": null, "mean_absolute_difference_in_changes_between_members_as_percent_of_their_mean_size": null}, "PBEsol against r²SCAN+rVV10": {"on_each_member's_sign": {"agree": 0, "disagree": 0, "too_close_to_tell": 3}, "on_each_pair's_order": {"agree": 0, "disagree": 0, "too_close_to_tell": 3}, "mean_difference": 0.0, "mean_absolute_difference_as_percent_of_the_mean_size": null, "mean_absolute_difference_in_changes_between_members_as_percent_of_their_mean_size": null}, "LDA against r²SCAN+rVV10": {"on_each_member's_sign": {"agree": 0, "disagree": 0, "too_close_to_tell": 3}, "on_each_pair's_order": {"agree": 0, "disagree": 0, "too_close_to_tell": 3}, "mean_difference": 0.0, "mean_absolute_difference_as_percent_of_the_mean_size": null, "mean_absolute_difference_in_changes_between_members_as_percent_of_their_mean_size": null}, "HSE06 against r²SCAN+rVV10": {"on_each_member's_sign": {"agree": 0, "disagree": 0, "too_close_to_tell": 3}, "on_each_pair's_order": {"agree": 0, "disagree": 0, "too_close_to_tell": 3}, "mean_difference": 0.0, "mean_absolute_difference_as_percent_of_the_mean_size": null, "mean_absolute_difference_in_changes_between_members_as_percent_of_their_mean_size": null}}}, {"quantity": "the polar phase's gap, in eV", "methods_and_checks": ["DFT, from structures that the learned potential PET-MAD proposed. Each semilocal functional has its own relaxations, and any other method is a single point on those of r²SCAN+rVV10. A film is a bulk cell, strained from its own composition's stress-free polar phase. The gap counts a defect's level. The nearest checks against measurements follow. The HSE06 gap, against a film of Hf0.5Zr0.5O2: 6% too high on 1 value (mark 10%). This met our marks."], "members": [{"member": "Hf0.5Zr0.5O2", "r²SCAN+rVV10": 3.4, "r²SCAN": 3.4, "PBEsol": 3.02, "LDA": 3.04, "HSE06": 4.67}, {"member": "HfO2", "r²SCAN+rVV10": 3.38, "r²SCAN": 3.38, "PBEsol": 3.0, "LDA": 3.02, "HSE06": 4.67}, {"member": "ZrO2", "r²SCAN+rVV10": 3.42, "r²SCAN": 3.43, "PBEsol": 3.03, "LDA": 3.04, "HSE06": 4.68}], "agreement": {"margin": 0.03, "all methods": {"on_each_member's_sign": {"agree": 3, "disagree": 0}, "on_each_pair's_order": {"agree": 0, "disagree": 0, "too_close_to_tell": 3}}, "r²SCAN against r²SCAN+rVV10": {"on_each_member's_sign": {"agree": 3, "disagree": 0}, "on_each_pair's_order": {"agree": 1, "disagree": 0, "too_close_to_tell": 2}, "mean_difference": 0.00333, "mean_absolute_difference_as_percent_of_the_mean_size": 0.1, "mean_absolute_difference_in_changes_between_members_as_percent_of_their_mean_size": null}, "PBEsol against r²SCAN+rVV10": {"on_each_member's_sign": {"agree": 3, "disagree": 0}, "on_each_pair's_order": {"agree": 0, "disagree": 0, "too_close_to_tell": 3}, "mean_difference": -0.383, "mean_absolute_difference_as_percent_of_the_mean_size": 11.3, "mean_absolute_difference_in_changes_between_members_as_percent_of_their_mean_size": null}, "LDA against r²SCAN+rVV10": {"on_each_member's_sign": {"agree": 3, "disagree": 0}, "on_each_pair's_order": {"agree": 0, "disagree": 0, "too_close_to_tell": 3}, "mean_difference": -0.367, "mean_absolute_difference_as_percent_of_the_mean_size": 10.8, "mean_absolute_difference_in_changes_between_members_as_percent_of_their_mean_size": null}, "HSE06 against r²SCAN+rVV10": {"on_each_member's_sign": {"agree": 3, "disagree": 0}, "on_each_pair's_order": {"agree": 0, "disagree": 0, "too_close_to_tell": 3}, "mean_difference": 1.27, "mean_absolute_difference_as_percent_of_the_mean_size": 37.5, "mean_absolute_difference_in_changes_between_members_as_percent_of_their_mean_size": null}}}, {"quantity": "the barrier to uniform reversal by the tetragonal structure, in meV per formula unit", "methods_and_checks": ["DFT, from structures that the learned potential PET-MAD proposed. Each semilocal functional has its own relaxations, and any other method is a single point on those of r²SCAN+rVV10. A film is a bulk cell, strained from its own composition's stress-free polar phase. A barrier is its top over the starting state, so it leaves out the larger climb from any lower structure on the way. Barriers have no measured values. The nearest checks against measurements follow, for r²SCAN+rVV10. The steepest slope of a uniform reversal's energy against its polarisation, on the route where it's least, against the coercive fields along c of (111) HfO2 films with Ce, Y or Zr: 7.7 times as large on 5 values (mark 50%). This missed our marks. Films switch by nuclei and moving walls."], "members": [{"member": "Hf0.5Zr0.5O2", "r²SCAN+rVV10": 60.7, "r²SCAN": 56.1, "PBEsol": 58.5, "LDA": 60.4, "HSE06": 55.2}, {"member": "HfO2", "r²SCAN+rVV10": 75.1, "r²SCAN": 68.4, "PBEsol": 66.6, "LDA": 74.2, "HSE06": 65.3}, {"member": "ZrO2", "r²SCAN+rVV10": 41.2, "r²SCAN": 39.0, "PBEsol": 41.5, "LDA": 41.0, "HSE06": 38.1}], "agreement": {"margin": 2.0, "all methods": {"on_each_member's_sign": {"agree": 3, "disagree": 0}, "on_each_pair's_order": {"agree": 3, "disagree": 0}}, "r²SCAN against r²SCAN+rVV10": {"on_each_member's_sign": {"agree": 3, "disagree": 0}, "on_each_pair's_order": {"agree": 3, "disagree": 0}, "mean_difference": -4.5, "mean_absolute_difference_as_percent_of_the_mean_size": 7.6, "mean_absolute_difference_in_changes_between_members_as_percent_of_their_mean_size": 13.3}, "PBEsol against r²SCAN+rVV10": {"on_each_member's_sign": {"agree": 3, "disagree": 0}, "on_each_pair's_order": {"agree": 3, "disagree": 0}, "mean_difference": -3.47, "mean_absolute_difference_as_percent_of_the_mean_size": 6.2, "mean_absolute_difference_in_changes_between_members_as_percent_of_their_mean_size": 26.0}, "LDA against r²SCAN+rVV10": {"on_each_member's_sign": {"agree": 3, "disagree": 0}, "on_each_pair's_order": {"agree": 3, "disagree": 0}, "mean_difference": -0.467, "mean_absolute_difference_as_percent_of_the_mean_size": 0.8, "mean_absolute_difference_in_changes_between_members_as_percent_of_their_mean_size": 2.1}, "HSE06 against r²SCAN+rVV10": {"on_each_member's_sign": {"agree": 3, "disagree": 0}, "on_each_pair's_order": {"agree": 3, "disagree": 0}, "mean_difference": -6.13, "mean_absolute_difference_as_percent_of_the_mean_size": 10.4, "mean_absolute_difference_in_changes_between_members_as_percent_of_their_mean_size": 19.8}}}, {"quantity": "the barrier to uniform reversal across the cation planes, in meV per formula unit", "methods_and_checks": ["DFT, from structures that the learned potential PET-MAD proposed. Each semilocal functional has its own relaxations, and any other method is a single point on those of r²SCAN+rVV10. A film is a bulk cell, strained from its own composition's stress-free polar phase. A barrier is its top over the starting state, so it leaves out the larger climb from any lower structure on the way. Barriers have no measured values. The nearest checks against measurements follow, for r²SCAN+rVV10. The steepest slope of a uniform reversal's energy against its polarisation, on the route where it's least, against the coercive fields along c of (111) HfO2 films with Ce, Y or Zr: 7.7 times as large on 5 values (mark 50%). This missed our marks. Films switch by nuclei and moving walls."], "members": [{"member": "Hf0.5Zr0.5O2", "r²SCAN+rVV10": 138.0, "r²SCAN": 152.4, "PBEsol": 140.6, "LDA": 136.1, "HSE06": 169.0}, {"member": "HfO2", "r²SCAN+rVV10": 155.2, "r²SCAN": 169.5, "PBEsol": 156.3, "LDA": 151.7, "HSE06": 183.6}, {"member": "ZrO2", "r²SCAN+rVV10": 120.7, "r²SCAN": 136.2, "PBEsol": 124.8, "LDA": 119.6, "HSE06": 155.6}], "agreement": {"margin": 2.0, "all methods": {"on_each_member's_sign": {"agree": 3, "disagree": 0}, "on_each_pair's_order": {"agree": 3, "disagree": 0}}, "r²SCAN against r²SCAN+rVV10": {"on_each_member's_sign": {"agree": 3, "disagree": 0}, "on_each_pair's_order": {"agree": 3, "disagree": 0}, "mean_difference": 14.7, "mean_absolute_difference_as_percent_of_the_mean_size": 10.7, "mean_absolute_difference_in_changes_between_members_as_percent_of_their_mean_size": 3.5}, "PBEsol against r²SCAN+rVV10": {"on_each_member's_sign": {"agree": 3, "disagree": 0}, "on_each_pair's_order": {"agree": 3, "disagree": 0}, "mean_difference": 2.6, "mean_absolute_difference_as_percent_of_the_mean_size": 1.9, "mean_absolute_difference_in_changes_between_members_as_percent_of_their_mean_size": 8.7}, "LDA against r²SCAN+rVV10": {"on_each_member's_sign": {"agree": 3, "disagree": 0}, "on_each_pair's_order": {"agree": 3, "disagree": 0}, "mean_difference": -2.17, "mean_absolute_difference_as_percent_of_the_mean_size": 1.6, "mean_absolute_difference_in_changes_between_members_as_percent_of_their_mean_size": 7.0}, "HSE06 against r²SCAN+rVV10": {"on_each_member's_sign": {"agree": 3, "disagree": 0}, "on_each_pair's_order": {"agree": 3, "disagree": 0}, "mean_difference": 31.4, "mean_absolute_difference_as_percent_of_the_mean_size": 22.8, "mean_absolute_difference_in_changes_between_members_as_percent_of_their_mean_size": 18.8}}}, {"quantity": "the barrier on the lowest free path found, in meV per formula unit", "methods_and_checks": ["DFT, from structures that the learned potential PET-MAD proposed. Each semilocal functional has its own relaxations, and any other method is a single point on those of r²SCAN+rVV10. A film is a bulk cell, strained from its own composition's stress-free polar phase. A barrier is its top over the starting state, so it leaves out the larger climb from any lower structure on the way. On a free path the rows of atoms needn't reverse in step, so its barrier depends on the cell's size. The main method is r²SCAN+rVV10. The other methods have only the saddle that is highest in the main one. Barriers have no measured values. The nearest checks against measurements follow, for r²SCAN+rVV10. The steepest slope of a uniform reversal's energy against its polarisation, on the route where it's least, against the coercive fields along c of (111) HfO2 films with Ce, Y or Zr: 7.7 times as large on 5 values (mark 50%). This missed our marks. Films switch by nuclei and moving walls."], "members": [{"member": "Hf0.5Zr0.5O2", "r²SCAN+rVV10": 33.5, "r²SCAN": 35.2, "PBEsol": 30.1, "LDA": 31.9, "HSE06": 37.5}, {"member": "HfO2", "r²SCAN+rVV10": 36.0, "r²SCAN": 36.8, "PBEsol": 32.4, "LDA": 34.4}, {"member": "ZrO2", "r²SCAN+rVV10": 28.2, "r²SCAN": 25.4, "PBEsol": 29.4, "LDA": 30.5, "HSE06": 23.0}]}, {"quantity": "the polarisation that reverses by the tetragonal structure, in μC/cm²", "methods_and_checks": ["DFT, from structures that the learned potential PET-MAD proposed. Each semilocal functional has its own relaxations, and any other method is a single point on those of r²SCAN+rVV10. A film is a bulk cell, strained from its own composition's stress-free polar phase. The nearest checks against measurements follow, for r²SCAN+rVV10. The polarisation by the tetragonal route, against spontaneous ones inferred from Y-doped HfO2 films: 12% off on 3 values (mark 20%). This met our marks. That polarisation, against √3 times the remanent one of (111) HfO2 films with Ce, Y or Zr: 2.1 times as large on 5 values (mark 20%); the changes are 46% off; 2 of 2 go the right way. This missed our marks. A remanent value counts only the part of a film that is polar and switches."], "members": [{"member": "Hf0.5Zr0.5O2", "r²SCAN+rVV10": 53.5, "r²SCAN": 50.5, "PBEsol": 54.3, "LDA": 57.3}, {"member": "HfO2", "r²SCAN+rVV10": 54.0, "r²SCAN": 51.4, "PBEsol": 54.6, "LDA": 57.6}, {"member": "ZrO2", "r²SCAN+rVV10": 52.6, "r²SCAN": 49.0, "PBEsol": 53.7, "LDA": 56.8}], "agreement": {"margin": 0.3, "all methods": {"on_each_member's_sign": {"agree": 3, "disagree": 0}, "on_each_pair's_order": {"agree": 2, "disagree": 0, "too_close_to_tell": 1}}, "r²SCAN against r²SCAN+rVV10": {"on_each_member's_sign": {"agree": 3, "disagree": 0}, "on_each_pair's_order": {"agree": 3, "disagree": 0}, "mean_difference": -3.07, "mean_absolute_difference_as_percent_of_the_mean_size": 5.7, "mean_absolute_difference_in_changes_between_members_as_percent_of_their_mean_size": 71.4}, "PBEsol against r²SCAN+rVV10": {"on_each_member's_sign": {"agree": 3, "disagree": 0}, "on_each_pair's_order": {"agree": 2, "disagree": 0, "too_close_to_tell": 1}, "mean_difference": 0.833, "mean_absolute_difference_as_percent_of_the_mean_size": 1.6, "mean_absolute_difference_in_changes_between_members_as_percent_of_their_mean_size": 35.7}, "LDA against r²SCAN+rVV10": {"on_each_member's_sign": {"agree": 3, "disagree": 0}, "on_each_pair's_order": {"agree": 2, "disagree": 0, "too_close_to_tell": 1}, "mean_difference": 3.87, "mean_absolute_difference_as_percent_of_the_mean_size": 7.2, "mean_absolute_difference_in_changes_between_members_as_percent_of_their_mean_size": 42.9}}}, {"quantity": "the polarisation that reverses across the cation planes, in μC/cm²", "methods_and_checks": ["DFT, from structures that the learned potential PET-MAD proposed. Each semilocal functional has its own relaxations, and any other method is a single point on those of r²SCAN+rVV10. A film is a bulk cell, strained from its own composition's stress-free polar phase. The nearest checks against measurements follow, for r²SCAN+rVV10. The polarisation by the tetragonal route, against spontaneous ones inferred from Y-doped HfO2 films: 12% off on 3 values (mark 20%). This met our marks. That polarisation, against √3 times the remanent one of (111) HfO2 films with Ce, Y or Zr: 2.1 times as large on 5 values (mark 20%); the changes are 46% off; 2 of 2 go the right way. This missed our marks. A remanent value counts only the part of a film that is polar and switches."], "members": [{"member": "Hf0.5Zr0.5O2", "r²SCAN+rVV10": 68.4, "r²SCAN": 70.7, "PBEsol": 67.9, "LDA": 67.0}, {"member": "HfO2", "r²SCAN+rVV10": 68.8, "r²SCAN": 70.8, "PBEsol": 68.4, "LDA": 67.5}, {"member": "ZrO2", "r²SCAN+rVV10": 68.5, "r²SCAN": 71.4, "PBEsol": 67.9, "LDA": 66.7}], "agreement": {"margin": 0.3, "all methods": {"on_each_member's_sign": {"agree": 3, "disagree": 0}, "on_each_pair's_order": {"agree": 0, "disagree": 1, "too_close_to_tell": 2}}, "r²SCAN against r²SCAN+rVV10": {"on_each_member's_sign": {"agree": 3, "disagree": 0}, "on_each_pair's_order": {"agree": 0, "disagree": 0, "too_close_to_tell": 3}, "mean_difference": 2.4, "mean_absolute_difference_as_percent_of_the_mean_size": 3.5, "mean_absolute_difference_in_changes_between_members_as_percent_of_their_mean_size": null}, "PBEsol against r²SCAN+rVV10": {"on_each_member's_sign": {"agree": 3, "disagree": 0}, "on_each_pair's_order": {"agree": 1, "disagree": 0, "too_close_to_tell": 2}, "mean_difference": -0.5, "mean_absolute_difference_as_percent_of_the_mean_size": 0.7, "mean_absolute_difference_in_changes_between_members_as_percent_of_their_mean_size": null}, "LDA against r²SCAN+rVV10": {"on_each_member's_sign": {"agree": 3, "disagree": 0}, "on_each_pair's_order": {"agree": 1, "disagree": 0, "too_close_to_tell": 2}, "mean_difference": -1.5, "mean_absolute_difference_as_percent_of_the_mean_size": 2.2, "mean_absolute_difference_in_changes_between_members_as_percent_of_their_mean_size": null}}}]}